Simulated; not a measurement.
{"formula": "La2NiPdSi4", "space_group": "Amm2", "property": "relaxed structure and formation energy", "method": {"name": "r²SCAN", "program": "dft", "known_error": "On alloys and other crystals with few anions or none in our tests, it missed measured formation enthalpies by 0.05 eV per atom and volumes by 1.5% on average. Its competing phases and elements may have used any of our builds. Put on one zero, their energies agreed within 0.13 meV per atom in nine of ten, but about one magnetic run in fifty ended in another state."}, "notes": ["A learned potential took the relaxation's first steps, and DFT finished it. No distortion of lower symmetry was looked for, except any that an order of spins or orbitals brings, so the crystal may be unstable against one.", "The hull is built from a list of measured and predicted phases of these elements, in the same method. Most of those were relaxed by a learned potential and then loosely by DFT, which in a few left the potential's cell as it was.", "In our tests the cohesive energies of 22 transition metals missed by 0.4 eV per atom on average, and a compound carries its elements' errors in proportion.", "The states at the Fermi level are averaged over about 0.1 eV.", "A label such as La1 counts that element's sites, in the structure's order.", "Our list of phases has no other structure of this formula, so none was compared."], "structure": {"cell": {"a": 4.157, "b": 4.284, "c": 16.921}, "sites": [["La", "2a", 0, 0, 0], ["La", "2b", 0.5, 0, 0.2121], ["Ni", "2a", 0, 0, 0.7869], ["Pd", "2b", 0.5, 0, 0.4245], ["Si", "2a", 0, 0, 0.3497], ["Si", "2a", 0, 0, 0.6477], ["Si", "2b", 0.5, 0, 0.5702], ["Si", "2b", 0.5, 0, 0.8505]], "relaxed_in": "r²SCAN", "before_relaxation": {"source": "a calculated one from the Open Quantum Materials Database", "space_group": "Amm2", "cell": {"a": 4.165, "b": 4.281, "c": 16.915}, "sites": [["La", "2a", 0, 0, 0], ["La", "2b", 0.5, 0, 0.2111], ["Ni", "2a", 0, 0, 0.7854], ["Pd", "2b", 0.5, 0, 0.4241], ["Si", "2a", 0, 0, 0.3485], ["Si", "2a", 0, 0, 0.6464], ["Si", "2b", 0.5, 0, 0.5696], ["Si", "2b", 0.5, 0, 0.8497]]}}, "values": {"formation_energy_eV_per_atom": -0.863, "energy_above_hull_meV_per_atom": 10, "cohesive_energy_eV_per_atom": 5.27, "band_gap_eV": 0.0, "states_at_fermi_level_per_eV_per_atom": 0.41, "unenhanced_sommerfeld_coefficient_mJ_per_K2_per_mol_of_atoms": 0.96, "density_g_per_cm3": 6.12, "volume_Å3_per_atom": 18.83, "magnetic_order": "none", "dimensions_of_bonding": 3, "is_polar": true, "nearest_neighbours_Å": {"Ni–Si": 2.34, "Pd–Si": 2.43, "Si–Si": 2.46, "La–Si": 3.12}, "neighbours": {"La1": "10 Si at 3.21 to 3.33 Å and 4 Pd at 3.25 Å", "La2": "10 Si at 3.12 to 3.22 Å and 4 Ni at 3.24 Å", "Ni": "5 Si (2 at 2.34, 1 at 2.35 and 2 at 2.39 Å) and 4 La at 3.24 Å", "Pd": "5 Si (2 at 2.43, 1 at 2.47 and 2 at 2.48 Å) and 4 La at 3.25 Å", "Si1 and Si4": "2 Ni at 2.34 to 2.39 Å, 2 Pd at 2.43 to 2.48 Å, 4 Si at 2.98 Å and 4 La at 3.12 to 3.33 Å", "Si2": "1 Ni at 2.35 Å, 2 Si at 2.46 Å and 6 La (4 at 3.18 and 2 at 3.29 Å)", "Si3": "2 Si at 2.46 Å, 1 Pd at 2.47 Å and 6 La (4 at 3.21 and 2 at 3.22 Å)"}, "shortest_distances_of_other_pairs_Å": {"Ni–Pd": 3.79}, "lowest_mixture_of_other_formulas": [{"formula": "LaNiSi2", "space_group": "Cmcm", "share_of_atoms": 0.5, "formation_energy_eV_per_atom": -0.832, "structure_is_from": "the Materials Project"}, {"formula": "La2Pd3Si5", "space_group": "Ibam", "share_of_atoms": 0.312, "formation_energy_eV_per_atom": -0.872, "structure_is_by_analogy": true}, {"formula": "La2PdSi3", "space_group": "P6/mmm", "share_of_atoms": 0.188, "formation_energy_eV_per_atom": -0.984, "structure_is_by_analogy": true}], "energy_above_that_mixture_meV_per_atom": 10}, "notes_on_the_results": {"notes": ["The formation energy is relative to double hcp La, ferromagnetic fcc Ni, fcc Pd (ferromagnetic in r²SCAN, unlike the real metal; the moments lower that metal by about 10 meV per Pd atom) and diamond Si.", "No lower state came from starting with parallel or opposed spins."]}, "run_times": {"relaxation_and_ground_state": ["The learned potential PET-OMat, first guess at the structure, which DFT may not use (8 atoms): 12 s on 4 vCPUs (AMD EPYC).", "r²SCAN single point, 7 runs (8 atoms): from 15 s (64 k-points, spin-polarised) to 36 s (576 k-points) on 4 vCPUs (AMD EPYC), summing to 2.7 min.", "r²SCAN single point, 4 runs (16 atoms, spin-polarised, light settings): from 17 s to 27 s (both of those: 144 k-points) on 16 vCPUs (AMD EPYC), summing to 90 s.", "r²SCAN relaxation, 2 runs (8 atoms): 11 s (280 k-points, 5 steps) and 16 s (576 k-points, 4 steps) on 16 vCPUs (AMD EPYC).", "r²SCAN single point with band energies (8 atoms, 270 k-points, bands at 262 k-points): 14 s on 16 vCPUs (AMD EPYC).", "Together these used 47 vCPU-minutes."]}}